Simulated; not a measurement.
{"formula": "Y5Ni2Bi", "space_group": "I4/mcm", "property": "surface energy and work function", "of": {"face": "(1 0 1)", "termination": "half a plane of Y, with Y at 0.14 Å and Ni at 0.88 Å beneath it as cut"}, "method": {"name": "r²SCAN on a slab", "program": "dft", "known_error": "In our r²SCAN tests, work functions were 0.2 eV too low on average and up to 0.7 (37 faces of 16 crystals), and five elements' mean surface energies within 21% of measurement; compounds' are untested."}, "notes": ["The slab has no spin, so any moment that Ni would take up at the face is left out.", "The surface stress is rough: in our test on one face of a metal, it went from 0.8 to 1.9 N/m with the mesh and the thickness.", "The cut leaves half of one plane on each side, and a face that ends in a whole plane can have very different values.", "The cut breaks 10.0 Y–Ni (2.86 to 3.02 Å), 10.0 Y–Y (3.39 to 3.43 Å), 8.4 Y–Bi (3.31 to 3.36 Å) and 1.7 Ni–Ni (2.88 Å) bonds per nm², for the two new faces together.", "The slab is bare and stoichiometric. A learned potential (PET-OMat) chose its cut and starting positions, from which r²SCAN relaxed it. A reconstruction may have been missed, and no other thickness was tried.", "The values leave out spin–orbit coupling."], "caution": "Some of these results are doubtful; see the notes after them.", "values": {"surface_energy_J_per_m2": 1.06, "work_function_eV": 2.82, "tensile_surface_stress_averaged_over_directions_N_per_m": 0.6, "outer_atoms_move_out_from_slab_middle_A": {"Y": -0.17}}, "structure": {"cell": {"a": 7.719, "c": 13.444}, "sites": [["Y", "4c", 0, 0, 0], ["Y", "16l", 0.1554, 0.6554, 0.1343], ["Ni", "8h", 0.3681, 0.8681, 0], ["Bi", "4a", 0, 0, 0.25]], "relaxed_in": "r²SCAN", "starting_structure": "a calculated one from the Materials Project", "slab": {"atoms": 64, "thickness_A": 13.4, "surface_cell": {"a": 8.66, "b": 13.93, "gamma": 97.3}}}, "ground_state": {"method": "r²SCAN", "program": "dft", "energy_above_hull_meV_per_atom": 24, "magnetic_order": "none"}, "notes_on_the_results": {"notes": ["Relaxing moves Y atoms by up to 1.1 Å, so the values are of a face that has rearranged, and may no longer end as it was cut.", "Another cut of this face gives 1.07 J/m², as the mean of its two sides."]}, "run_times": {"this_property": ["The learned potential PET-OMat, first guess at the structure, which DFT may not use (16 atoms): 13 s on 4 vCPUs (AMD EPYC).", "The learned potential PET-OMat, screening and relaxations of candidate slabs, 3 runs (at most 112 atoms): from 62 s (1 face) to 4.2 min (13 faces) on 16 vCPUs, summing to 6.6 min.", "r²SCAN relaxation in a fixed cell, 7 runs (cell with vacuum): from 35 s (32 atoms, 25 k-points, 4 steps) to 3.3 min (32 atoms, 25 k-points, 11 steps) on 16 vCPUs (AMD EPYC), summing to 16 min.", "r²SCAN single point, 13 runs: from 31 s (32 atoms, 49 k-points, cell with vacuum) to 2.6 min (64 atoms, 28 k-points, cell with vacuum) on 16 vCPUs (AMD EPYC), summing to 17 min.", "Together these used 11 vCPU-hours.", "These runs were for 7 cuts of its faces together."]}}